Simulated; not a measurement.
{"formula": "Ru2As3", "space_group": "C2/m", "property": "relaxed structure and formation energy", "method": {"name": "r²SCAN", "program": "dft", "known_error": "On compounds other than oxides and halides in our tests, it missed measured formation enthalpies by 0.06 eV per atom and volumes by 1.6% on average. Its competing phases and elements may have used any of our builds. Put on one zero, their energies agreed within 0.13 meV per atom in nine of ten, but about one magnetic run in fifty ended in another state."}, "notes": ["A learned potential took the relaxation's first steps, and DFT finished it. No distortion of lower symmetry was looked for, except any that an order of spins or orbitals brings, so the crystal may be unstable against one.", "The hull is built from a list of measured and predicted phases of these elements, in the same method. Most of those were relaxed by a learned potential and then loosely by DFT, which in a few left the potential's cell as it was.", "In our tests the cohesive energies of 22 transition metals missed by 0.4 eV per atom on average, and a compound carries its elements' errors in proportion.", "The states at the Fermi level are averaged over about 0.1 eV.", "A label such as Ru1 counts that element's sites, in the structure's order.", "The formation energy is relative to hcp Ru and black As (not its usual form).", "Our list of phases has no other structure of this formula, so none was compared."], "structure": {"cell": {"a": 12.125, "b": 3.618, "c": 8.817, "beta": 121.59}, "sites": [["Ru", "4i", 0.1395, 0, 0.356], ["Ru", "4i", 0.2485, 0, 0.1313], ["As", "4i", 0.0951, 0, 0.8154], ["As", "4i", 0.3806, 0, 0.4651], ["As", "4i", 0.3904, 0, 0.8599]], "relaxed_in": "r²SCAN", "before_relaxation": {"source": "a guess, made by putting other elements into another crystal's structure, and relaxing or resizing it with learned potentials", "space_group": "C2/m", "cell": {"a": 12.128, "b": 3.62, "c": 8.899, "beta": 121.93}, "sites": [["Ru", "4i", 0.1412, 0, 0.3592], ["Ru", "4i", 0.2489, 0, 0.1307], ["As", "4i", 0.0972, 0, 0.8165], ["As", "4i", 0.3778, 0, 0.4665], ["As", "4i", 0.3914, 0, 0.8593]]}}, "values": {"formation_energy_eV_per_atom": -0.314, "energy_above_hull_meV_per_atom": 92, "cohesive_energy_eV_per_atom": 4.55, "band_gap_eV": 0.0, "states_at_fermi_level_per_eV_per_atom": 0.33, "unenhanced_sommerfeld_coefficient_mJ_per_K2_per_mol_of_atoms": 0.77, "density_g_per_cm3": 8.61, "volume_Å3_per_atom": 16.47, "magnetic_order": "none", "dimensions_of_bonding": 3, "is_polar": false, "nearest_neighbours_Å": {"Ru–As": 2.41}, "neighbours": {"Ru1": "6 As at 2.42 to 2.55 Å and 3 Ru (1 at 2.90 and 2 at 3.13 Å) [RuAs₆ octahedron, angles 83 to 104°]", "Ru2": "6 As at 2.41 to 2.51 Å and 3 Ru (1 at 2.90 and 2 at 2.95 Å) [RuAs₆ octahedron, angles 80 to 106°]", "As1": "4 Ru (1 at 2.41, 1 at 2.42 and 2 at 2.48 Å)", "As2": "4 Ru (2 at 2.49, 1 at 2.51 and 1 at 2.55 Å) and 1 As at 2.63 Å", "As3": "4 Ru (2 at 2.50 and 2 at 2.51 Å) and 1 As at 2.51 Å"}, "lowest_mixture_of_other_formulas": [{"formula": "RuAs2", "space_group": "Pnnm", "share_of_atoms": 0.9, "formation_energy_eV_per_atom": -0.451, "structure_is_from": "the Materials Project"}, {"formula": "Ru", "share_of_atoms": 0.1}], "energy_above_that_mixture_meV_per_atom": 92}, "notes_on_the_results": {"notes": ["Through its 6 As, each Ru shares a face with 1 Ru, edges with 4 Ru, and corners with 7 Ru (Ru–As–Ru 122 to 135°).", "No lower state came from starting with parallel spins."]}, "run_times": {"relaxation_and_ground_state": ["The learned potential PET-MAD, first guess at the structure, which DFT may not use (10 atoms): 21 s on 4 vCPUs (AMD EPYC).", "r²SCAN single point, 2 runs (10 atoms): 8 s (200 k-points, light settings) and 20 s (81 k-points, spin-polarised) on 4 vCPUs (Intel Xeon).", "r²SCAN single point, 3 runs (10 atoms): from 5 s (200 k-points, spin-polarised, light settings) to 12 s (540 k-points) on 16 vCPUs, summing to 24 s.", "r²SCAN relaxation (10 atoms, 240 k-points, 7 steps): 16 s on 16 vCPUs (AMD EPYC).", "r²SCAN single point with band energies (10 atoms, 288 k-points, bands at 341 k-points): 14 s on 16 vCPUs (AMD EPYC).", "Together these used 18 vCPU-minutes."]}}